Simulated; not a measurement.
{"formula": "Cu5Au2Zn4", "space_group": "C2/m", "property": "optical response and colour of a metal", "method": {"name": "r²SCAN", "program": "dft", "known_error": "In our tests on 21 metals, its reflectance near 633 nm missed the measured one by 4 percentage points in the median, but by 19 to 28 in copper, TiN and AuAl₂, and in an earlier test by 38 in VN."}, "notes": ["The spectrum is that of independent particles, without local fields or spin–orbit coupling. The free electrons' damping isn't calculated, but taken as 0.1 eV. The transitions between bands are smeared by 0.1 eV, and their lifetimes, which would smooth peaks and dips, are left out.", "A reflectance is a flat surface's at normal incidence, and the colour is that of its mirror reflection in daylight. They and ε are means over polarisations. The film is free-standing and has that mean ε, and the sunlight is AM1.5G. The sphere is far smaller than the wavelength, and a value for a range is a mean over photon energy.", "r²SCAN puts the filled d bands of Cu too high, so any transitions from them begin too low, in a true metal by some tenths of an eV.", "The lowest plasmon is taken as the first energy at which ε₁ rises through zero with an ε₂ under 2, or under 5 if that zero is sharp. The strongest peak of energy loss can lie far higher. Over 8 eV ε₁ often grazes zero, so the plasmon can be many eV wide, and another zero could have counted. Its energy hasn't been tested against measurement."], "structure": {"cell": {"a": 13.775, "b": 3.729, "c": 5.916, "beta": 104.32}, "sites": [["Cu", "2a", 0, 0, 0], ["Cu", "4i", 0.2702, 0, 0.3523], ["Cu", "4i", 0.3594, 0, 0.8292], ["Au", "4i", 0.0971, 0, 0.4539], ["Zn", "4i", 0.1819, 0, 0.9152], ["Zn", "4i", 0.4571, 0, 0.2584]], "relaxed_in": "r²SCAN", "starting_structure": "a calculated one from the Alexandria database"}, "values": {"unscreened_plasma_energy_of_free_electrons_eV": 7.8, "least_unscreened_plasma_energy_over_polarisations_eV": 7.41, "polarisation_of_plasmon_and_onset": "none, as they are those of the mean ε", "lowest_plasmon_eV": 10.43, "interband_onset_eV": null, "reflectance_percent": {"450 nm": 52, "550 nm": 70, "633 nm": 87, "650 nm": 88}, "permittivity_at_633_nm": {"ε1": -16, "ε2": 4.8}, "interband_ε2": {"0.5 eV": 125, "0.75 eV": 47, "1 eV": 19, "1.25 eV": 10, "1.5 eV": 6.6, "2 eV": 4.0, "3 eV": 9.9, "5 eV": 4.8}, "plasmonic_quality_−ε1/ε2_at_633_nm": 3.3, "colour_CIELAB": {"L*": 87, "a*": 9, "b*": 17, "C*": 19}, "sunlight_absorbed_by_an_opaque_piece_percent": 19, "daylight_through_a_10_nm_film_percent": 47, "width_of_hyperbolic_range_eV": 0.0, "absorption_of_a_small_sphere_in_water_um2_per_um3": {"400 to 700 nm": 24, "700 to 1350 nm": 1.0}, "mean_interband_ε2_from_800_to_2500_nm": 33}, "ground_state": {"method": "r²SCAN", "program": "dft", "energy_above_hull_meV_per_atom": 27, "magnetic_order": "none"}, "notes_on_the_results": {"notes": ["The free electrons' plasma energy is 7.80 eV (8.0 along b, 7.9 along c and 7.4 perpendicular to the bc plane). With the transitions between bands, the lowest plasmon lies at 10.43 eV, where the mean ε₁ rises through zero and ε₂, with the free electrons' part, is 2.0.", "Up to 8 eV, the mean ε₂ of the transitions between bands has a local peak of 10 at 2.9 eV. It is already over 1 at 0.3 eV, the lowest energy that is looked at, so no onset is given. A clear window, in which it stays under 1 just above the plasmon, is looked for only where the plasmon lies under 5 eV.", "The absorption of a small sphere of it in water has no strong, clear peak between 0.5 and 5 eV, but rises to 105 μm² per μm³ by 5 eV. The sphere's plasmon needs ε₁ near −3.5 and a small ε₂."]}, "run_times": {"this_property": ["r²SCAN single point with independent-particle optics (11 atoms, 450 k-points, 140 bands, k·p interpolation between the k-points): 70 s on 16 vCPUs (AMD EPYC)."]}}